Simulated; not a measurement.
{"formula": "BaSr2F7", "space_group": "C2/m", "property": "magnetic ordering temperature, exchange couplings and magnons", "method": {"name": "r²SCAN fit to collinear orders' energies, with a classical Monte Carlo", "program": "The DFT code and UppASD 6.0.2", "known_error": "Our tests had too few crystals with such spins to give its error."}, "notes": ["These values belong to the calculated collinear order, which may well not be the real one, and another order would have others.", "The couplings are from the energies of collinear orders, with the relaxed crystal held. 16 runs were made, in cells of up to 40 atoms. The k-meshes have 12 to 24 points.", "The model leaves out anisotropy, which can hold a collinear order against a small gain.", "The Curie–Weiss temperature is much rougher than an ordering temperature, and can have the wrong sign where couplings compete.", "A coupling's neighbours are the number of such pairs that an atom of its first site has, on average.", "With the same couplings, quantum spins S would have mean-field and Curie–Weiss temperatures (S + 1)/S times as large as these classical ones.", "An element's sites are numbered as they come in the structure.", "The remaining notes are on the crystal's structure and ground state.", "Where the moments lie on non-metals, the gap in r²SCAN can be far narrower than a hybrid functional's.", "r²SCAN can choose the wrong magnetic order, or give one to a crystal that really has none."], "caution": "Some of these results are doubtful; see the notes after them.", "values": {"curie_temperature_K": null, "mean_field_temperature_K": null, "curie_weiss_temperature_K": -0.69, "model_keeps_the_order": false, "magnon_bandwidth_meV": null, "mean_spins_with_what_they_induce_μB": {"F1": 1.0}, "chief_couplings": [{"pair": "F1–F1", "distance_Å": 4.21, "neighbours": 4, "J_meV": -0.04}, {"pair": "F1–F1", "distance_Å": 4.21, "neighbours": 2, "J_meV": -0.02}, {"pair": "F1–F1", "distance_Å": 7.27, "neighbours": 2, "J_meV": 0.01}, {"pair": "F1–F1", "distance_Å": 8.41, "neighbours": 4, "J_meV": 0.0}]}, "structure": {"cell": {"a": 7.273, "b": 4.216, "c": 11.528, "beta": 91.97}, "sites": [["Ba", "2a", 0, 0, 0], ["Sr", "4i", 0.3498, 0, 0.3026], ["F", "2d", 0, 0.5, 0.5], ["F", "4i", 0.0117, 0, 0.2333], ["F", "4i", 0.3075, 0, 0.6391], ["F", "4i", 0.3386, 0, 0.0863]], "relaxed_in": "r²SCAN", "starting_structure": "a calculated one from the Alexandria database"}, "ground_state": {"method": "r²SCAN", "program": "dft", "energy_above_hull_meV_per_atom": 66, "magnetic_order": "ferromagnetic", "kind_of_order_is_decided_in_this_method": false}, "notes_on_the_results": {"notes": ["No d or f shell in it has a moment of over 0.25 μB, so the model takes the atoms with the largest moments for its spins. Such moments needn't act as rigid spins, so its temperatures may be far off.", "They are fitted to E = −Σ J e·e over pairs of unit vectors, so a positive J favours parallel spins. There are 5 couplings, out to 11.5 Å, which take in those of longer bonds. Of the couplings, 1 is too small to tell from none, and taken as none. The fit has no separate term for 2 bonds within that reach, the shortest at 7.30 Å, so their couplings are either missing or taken in by others. The fit misses the energies by 0.00 meV per spin, where those energies span 0.16 meV per spin. One of the orders lies 0.16 meV per spin below the calculated order.", "All of one atom's couplings add up to: F1 −0.18 meV.", "Cooled in UppASD, the model ends in a spiral or canted state, 0.16 meV per spin below this order. In that state the F1–F1 pairs at 4.21 Å that are parallel in this order have a mean cosine of −0.33.", "In a classical Monte Carlo (UppASD) the cooled state orders at 0.17 K, against 0.57 K in mean field. Since that state isn't the collinear order that was calculated, neither of its temperatures is given as a value. In one direction its order has next to no stiffness, since its layers or chains are hardly coupled or since couplings cancel, and a lone layer or chain of such spins never quite orders. So the Monte Carlo's figure is only an estimate: the temperature at which the order spreads across the finite sample that was simulated, or across one of its layers. Whether and where the real crystal orders would depend on its anisotropy and on quantum fluctuations, which are left out.", "The remaining notes are on the crystal's structure and ground state.", "The crystal's relaxation began in space group R-3m with 10 atoms in the primitive cell, and didn't keep that symmetry.", "The magnetic order is undecided, since the lowest states are too close to rank with confidence.", "The gap depends on the order: in r²SCAN and on the same k-points, another state, with opposed spins and no net moment, has a gap that is 0.09 eV wider."]}, "run_times": {"this_property": ["r²SCAN single point, 14 runs (40 atoms, spin-polarised): from 11 s to 18 s (both of those: 18 k-points) on 16 vCPUs (AMD EPYC), summing to 3.3 min.", "r²SCAN single point, 2 runs (20 atoms, 24 k-points, spin-polarised): 18 to 22 s each on 4 vCPUs (AMD EPYC).", "UppASD, classical Heisenberg Monte Carlo temperature scan with the model's ground state (2 spins and 12 couplings per cell, supercells of some thousands of spins): 64 s on 16 vCPUs (AMD EPYC).", "Together these used 72 vCPU-minutes."]}}